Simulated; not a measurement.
{"formula": "Cu2HgGeS4", "space_group": "I-42m", "property": "barrier to an ion's migration", "of": {"ion": "Cu", "charge": 1, "mechanism": "vacancy", "path": "the easiest"}, "method": {"name": "r²SCAN in a supercell, on paths from nudged elastic bands in the learned potential PET-MAD", "program": "The DFT code, with UPET 0.3.1 and ASE 3.30 for the paths"}, "notes": ["The barrier is the least energy, above the lowest form of one isolated vacancy, at which the hops that were found join into an endless path. The energy to make the vacancy, its binding to other defects, and zero-point motion are left out.", "The supercell has 64 atoms and repeats every 11.0 Å, with the crystal's lattice held. The vacancy is made by removing Cu⁺, against a uniform background charge, so no polaron goes with it.", "The potential's own values, the neighbours at the saddle and the size corrections come from structures that the learned potential PET-MAD relaxed and DFT didn't. The potential was trained on r²SCAN, and has no notion of charge.", "Each energy has its own size correction, for the strain between the defect and its periodic copies, which the potential finds in a cell of 320 atoms.", "The search follows a limited number of forms and hops, and can miss a lower path.", "Fixed settings of the search for hops, unless a run says otherwise: BFGS relaxes the defect's forms to 0.015 eV/Å or for 150 steps, whichever comes first. A band starts with 5 to 9 images between its ends, and has springs of 1 eV/Å² and the improved tangent. FIRE moves it to 0.3 eV/Å or for 25 steps, and then, with its top image climbing and looser limits for the others, to 0.04 eV/Å or for 80 steps. A band that passes a resting place is split there. A top image that hasn't settled is then moved on its own, by BFGS. A hop is given up if its ends relax to other places, if over 0.12 eV/Å is left on its top image, or if an atom jumps over 2.2 Å between images. In a larger cell BFGS relaxes each form and saddle to 0.01 eV/Å or for 110 steps, with a saddle kept from moving along its band. Any band still running 120 minutes into the search is stopped, and so is any relaxation at 180 minutes.", "Fixed settings of DFT's correction of a hop: it takes up to 10 quasi-Newton steps, which start from the potential's force constants and move no atom over 0.2 Å. They end once the next is predicted to change the energy by under 0.02 eV, or 0.06 after the last that is allowed, and that change is added. A saddle whose first forces reach 0.15 eV/Å (rms) is also tested by a step off it, if any step is left.", "The values leave out spin–orbit coupling.", "The remaining notes are on the crystal's structure and ground state.", "The ground state's two gaps alone don't show whether spin–orbit coupling has inverted the bands.", "r²SCAN puts Cu's and Ag's filled d levels too high, so such a compound's gap is typically 0.6 to 1.1 eV too narrow, and can close."], "caution": "Some of these results are doubtful; see the notes after them.", "structure": {"cell": {"a": 5.507, "c": 10.492}, "sites": [["Cu", "4d", 0, 0.5, 0.25], ["Hg", "2a", 0, 0, 0], ["Ge", "2b", 0, 0, 0.5], ["S", "8i", 0.2251, 0.2251, 0.365]], "relaxed_in": "r²SCAN", "starting_structure": "a measured one from the Crystallography Open Database"}, "values": {"barrier_eV": 1.06, "path_crosses_the_crystal": "in the ab plane", "hops_calculated_in_DFT": [{"between": "two Cu sites", "length_Å": 3.89, "direction": "along ⟨110⟩", "saddle_above_the_lowest_form_eV": 1.06}, {"between": "two Cu sites", "length_Å": 5.25, "direction": "along c", "saddle_above_the_lowest_form_eV": 1.13}], "neighbours_of_the_moving_ion": {"at_the_limiting_saddle": "3 S at 2.15 to 2.33 Å and 1 Ge at 2.74 Å", "nearest_other_atom_there": "Hg at 2.98 Å", "nearest_S_there_had_they_not_moved": "1.90 to 2.38 Å", "nearest_S_when_it_is_on_its_lattice_site": "4 at 2.30 Å"}, "size_correction_in_the_barrier_eV": -0.03, "by_the_learned_potential_alone": {"barrier_eV": 1.08, "energies_along_the_limiting_hop_without_size_correction_eV": [0.0, 0.17, 0.52, 0.97, 1.11, 0.97, 0.51, 0.17, 0.0], "limiting_hop_bows_by_Å": 0.8}}, "ground_state": {"method": "r²SCAN", "program": "dft", "energy_above_hull_meV_per_atom": 0, "magnetic_order": "none"}, "notes_on_the_results": {"notes": ["For the vacancy and the saddle, DFT's energy is that of a structure which the potential relaxed and DFT didn't, since DFT's forces on it were already small.", "On the potential's vacancy and saddle, r²SCAN found forces of 0.04 eV/Å (rms), so small that the energy to be gained by relaxing was only estimated.", "Joining hops into one network in all three directions takes 1.13 eV, by a calculation that rests partly on structures which only the potential relaxed.", "In the supercell the potential has 1.11 eV for the saddle that limits its own easiest path, and on the same structures, with no atom moved, a second potential, PET-OMat, has 1.06 eV."]}, "run_times": {"this_property": ["The learned potential PET-MAD, relaxations and nudged elastic bands for a vacancy's hops (63 atoms, at least 3 paths, minima and saddles relaxed again with 319 atoms): 2.9 min on 16 vCPUs (AMD EPYC).", "The learned potential PET-MAD, finite-difference Hessian to precondition DFT's steps, 3 runs (63 atoms): 31 to 34 s each on 4 vCPUs (Intel Xeon), summing to 96 s.", "r²SCAN single point, 4 runs (63 atoms, 9 k-points, charged cell): 18 to 31 s each on 16 vCPUs, summing to 1.8 min.", "Together these used 81 vCPU-minutes."]}}